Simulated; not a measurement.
{"formula": "MgAg6Zn2", "space_group": "C2/c", "property": "electric field gradients and quadrupole couplings", "method": {"name": "r²SCAN", "program": "dft", "known_error": "In our tests on 74 crystals, 83 quadrupole couplings of various elements lay typically 10% from the measured ones, and within 25% four times in five, though small ones can be far off."}, "notes": ["The gradients are for atoms at rest. Vzz is the tensor's principal value of largest size. A coupling is the size of eQVzz/h, for the isotope's tabulated quadrupole moment Q (Stone, IAEA, INDC(NDS)-0833, 2021). A site's number counts its element's sites in the structure's order."], "caution": "Some of these results are doubtful; see the notes after them.", "structure": {"cell": {"a": 13.113, "b": 9.512, "c": 4.881, "beta": 97.79}, "sites": [["Mg", "4e", 0, 0.1222, 0.25], ["Ag", "8f", 0.0562, 0.3778, 0.5257], ["Ag", "8f", 0.1162, 0.1295, 0.8026], ["Ag", "8f", 0.2287, 0.1229, 0.347], ["Zn", "8f", 0.1636, 0.3711, 0.093]], "relaxed_in": "r²SCAN", "starting_structure": "a calculated one from the Alexandria database"}, "values": {"sites": {"Mg": {"Vzz_1e21_V_per_m2": -0.18, "asymmetry": 0.94, "isotope": "25Mg", "quadrupole_coupling_size_MHz": 0.887, "highest_NQR_line_MHz": 0.237}, "Ag1": {"Vzz_1e21_V_per_m2": -3.56, "asymmetry": 0.94}, "Ag2": {"Vzz_1e21_V_per_m2": -3.14, "asymmetry": 0.29}, "Ag3": {"Vzz_1e21_V_per_m2": -2.48, "asymmetry": 0.7}, "Zn": {"Vzz_1e21_V_per_m2": -0.83, "asymmetry": 0.85, "Vzz_axis": "at 14° to its shortest bond (to Ag)", "isotope": "67Zn", "quadrupole_coupling_size_MHz": 2.44, "highest_NQR_line_MHz": 0.661}}}, "ground_state": {"method": "r²SCAN", "program": "dft", "energy_above_hull_meV_per_atom": 37, "magnetic_order": "none"}, "notes_on_the_results": {"notes": ["At Zn, a coarser mesh of k-points changes the gradient by 7%.", "At Mg, Ag1, Ag2 and Ag3, a coarser mesh of k-points may change the gradient by up to a quarter, or by 0.04 × 10²¹ V/m² where it is small.", "Where the asymmetry is near 1, Vzz's sign and axis say little."]}, "run_times": {"this_property": ["r²SCAN single point with electric field gradients, 2 runs (18 atoms): 29 s (288 k-points) and 70 s (686 k-points) on 16 vCPUs (Intel Xeon)."]}}